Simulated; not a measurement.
{"series": "Guests as interstitials at the (101)[010] symmetric tilt boundary of CuAl2 (θ phase)", "what_changes": "the guest", "about": "These values are gathered from the members' own records, and the series may have further members that aren't given here. A pair of members is compared in the methods that have both. The methods disagree on it if two put it in opposite orders, each by more than any stated margin, and it's otherwise too close to tell if one is within that margin. Signs are counted likewise. A percentage is null where the mean size is within the margin. Agreement between methods doesn't show that they're right.", "quantities": [{"quantity": "segregation energy, in eV: the guest's lowest form at the boundary less its lowest in the bulk, so negative where it's bound", "methods_and_checks": ["r²SCAN relaxations, from a learned potential's search, with the other methods as single points on those structures, scaled to their own lattices. They're at 0 K, with one guest in a small periodic cell. A guest is kept to its named sort of site, in the bulk too, though it may prefer another. In our tests on 6 cases in conducting compounds, twice the area moved the lowest segregation energy by 0.03 eV on average (3% of the mean size, and at most 0.05 eV), and the change in the work of separation by 0.02 eV on average (2% of the mean size, and at most 0.03 eV). Harder searches on other potentials found a form over 0.05 eV lower, in the bulk or at the boundary, in 1 of 20 random cases, and on the faces in 1 of 20. The wider cells were of NiAl, RuAl and TiN, the searches were in those, ZrN and TaN, and neither had a silicide or an antisite. An added guest in a conducting compound has many forms. Too few measurements could be compared to pass or fail our segregation energies in conducting compounds. Against the only one, a loosely measured free energy in NiAl, r²SCAN bound the guest too strongly, by 438% of the measured size."], "members": [{"member": "H as an interstitial", "r²SCAN": -0.14, "PBEsol": -0.09, "RPBE": -0.07}, {"member": "B as an interstitial", "r²SCAN": -0.39, "PBEsol": -0.39, "RPBE": -0.3}, {"member": "C as an interstitial"}, {"member": "N as an interstitial", "r²SCAN": -0.52, "PBEsol": -0.53, "RPBE": -0.47}, {"member": "O as an interstitial", "r²SCAN": -0.54, "PBEsol": -0.51, "RPBE": -0.51}, {"member": "F as an interstitial", "r²SCAN": -0.66, "PBEsol": -0.48, "RPBE": -0.51}]}, {"quantity": "change in the ideal work of separation, in eV for each guest, when the boundary is parted into two free faces, with the guest in its lowest form on or just under either face", "methods_and_checks": ["r²SCAN relaxations, from a learned potential's search, with the other methods as single points on those structures, scaled to their own lattices. They're at 0 K, with one guest in a small periodic cell. A guest is kept to its named sort of site, in the bulk too, though it may prefer another. In our tests on 6 cases in conducting compounds, twice the area moved the lowest segregation energy by 0.03 eV on average (3% of the mean size, and at most 0.05 eV), and the change in the work of separation by 0.02 eV on average (2% of the mean size, and at most 0.03 eV). Harder searches on other potentials found a form over 0.05 eV lower, in the bulk or at the boundary, in 1 of 20 random cases, and on the faces in 1 of 20. The wider cells were of NiAl, RuAl and TiN, the searches were in those, ZrN and TaN, and neither had a silicide or an antisite. An added guest in a conducting compound has many forms. Too few measurements could be compared to pass or fail our changes to cohesion in conducting compounds. r²SCAN had the right sign for 0 of 2 guests that mechanical tests find to strengthen NiAl's boundaries, or for 2 of 2 with the guest left where the cut finds it. No other compound was checked."], "members": [{"member": "H as an interstitial", "r²SCAN": -0.65, "RPBE": -0.59}, {"member": "B as an interstitial", "r²SCAN": 0.0, "PBEsol": 0.03, "RPBE": 0.04}, {"member": "C as an interstitial", "r²SCAN": 0.53, "PBEsol": 0.4, "RPBE": 0.49}, {"member": "N as an interstitial", "r²SCAN": 0.65, "PBEsol": 0.51, "RPBE": 0.46}, {"member": "O as an interstitial", "r²SCAN": 0.44, "PBEsol": 0.3, "RPBE": 0.24}, {"member": "F as an interstitial", "r²SCAN": -0.67, "PBEsol": -0.86, "RPBE": -0.92}]}]}